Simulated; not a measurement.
{"formula": "Sc3Co2Cu", "space_group": "P4/mmm", "property": "orbital make-up of the electronic states", "method": {"name": "r²SCAN, with Löwdin's projections of the states", "program": "our DFT code", "known_error": "In our tests on 61 crystals, our DFT code and VASP agreed within 0.05 eV on a centre and 1 point on a share nine times in ten, but another choice of orbitals often changes a share by 10 to 60% of itself, and typically moves a centre by 0.1 eV, or by 0.3 for an early metal's d and 0.7 for a metal's p."}, "notes": ["Our DFT code projects the states on free atoms' orbitals, made orthogonal by Löwdin's method, and our own script averages over energy, so counts and shares are approximate.", "A shell's centre is the mean energy of the middle 80% of its filled states, over all its element's atoms, and its marks are the means around their 10% and 90% points. Its count includes its share of the bonds, so a formally empty shell has one too.", "Energies are from the Fermi level, and states are counted down to −12 eV, or −17 for Sc 3d. A shell may have gaps between its marks, so its centre is a mean and needn't be a level. Weight in a distant band can pull a mark far out, and the centre too.", "Densities of states are of both spins, and are converged to about 5%, except beside narrow peaks and in dips. Those at the Fermi level are averaged over about 0.1 eV, so beside a steep edge they take in its tail.", "The rest of the states lies in shells that aren't named, such as most elements' outer s, or in no orbital, as between the atoms. Most metals' empty p shells aren't projected on, so their neighbours' counts and shares take in part of that weight.", "The d shell of Sc is wide enough to take in part of the neighbours' states, so its weight in the filled states and at the Fermi level can be too high.", "The remaining notes are on the crystal's structure and ground state.", "r²SCAN can give a metal moments that are too large, or that the real one lacks, and can choose the wrong order."], "caution": "The crystal's structure or ground state is in some doubt; see the notes after the results.", "structure": {"cell": {"a": 3.187, "c": 9.505}, "sites": [["Sc", "1a", 0, 0, 0], ["Sc", "2g", 0, 0, 0.3243], ["Co", "2h", 0.5, 0.5, 0.1681], ["Cu", "1d", 0.5, 0.5, 0.5]], "relaxed_in": "r²SCAN", "starting_structure": "a calculated one from the Alexandria database"}, "values": {"filled_shells": {"Sc 3d": {"electrons_per_atom": 2.0, "centre_eV": -1.86, "lower_mark_eV": -3.7, "upper_mark_eV": -0.5}, "Co 3d": {"electrons_per_atom": 7.9, "centre_eV": -1.92, "lower_mark_eV": -3.1, "upper_mark_eV": -1.0}, "Cu 3d": {"electrons_per_atom": 9.7, "centre_eV": -3.42, "lower_mark_eV": -3.9, "upper_mark_eV": -2.7}}, "states_at_the_fermi_level_per_eV_per_atom": 0.55, "mean_states_per_eV_per_atom_in_ranges_from_the_fermi_level": {"−1.5 to 0 eV": 0.98, "−0.3 to 0 eV": 0.46, "0 to 0.3 eV": 0.63, "0 to 1.5 eV": 0.65}, "shares_at_the_fermi_level_percent": {"Sc 3d": 49, "Co 3d": 12, "Cu 3d": 4, "the rest": 34}, "states_at_the_fermi_level_per_eV_per_atom_of_its_element": {"Sc 3d": 0.54, "Co 3d": 0.2, "Cu 3d": 0.14}}, "ground_state": {"method": "r²SCAN", "program": "our DFT code", "energy_above_hull_meV_per_atom": 0, "magnetic_order": "ferromagnetic", "kind_of_order_is_decided_in_this_method": false}, "notes_on_the_results": {"notes": ["Within 1.5 eV of the Fermi level the density of states, per eV and atom and averaged over about 0.1 eV, is highest (1.84) at −0.95 eV. It stays above half of that from −2.63 to −0.78 eV, which reaches beyond those 1.5 eV. Within 1.5 eV of the Fermi level it is lowest (0.42) at −0.45 eV.", "The remaining notes are on the crystal's structure and ground state.", "The magnetic order is undecided, since the lowest states are too close to rank with confidence."]}, "run_times": {"this_property": ["Our DFT code, r²SCAN single point with density of states (6 atoms, 484 k-points, 3,087-point k-mesh for the density of states, spin-polarised): 25 s on 16 vCPUs (AMD EPYC)."]}}